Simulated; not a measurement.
{"formula": "Ba3Bi2FeO9", "space_group": "P-3m1", "property": "electric field gradients and quadrupole couplings", "method": {"name": "r²SCAN+U (U = 2.5 eV on Fe)", "program": "dft", "known_error": "In our tests on 74 crystals, none a known magnet or with a U, 83 quadrupole couplings lay typically 10% from the measured ones, but small ones can be far off, and in four salts with nearly degenerate d orbitals Fe's Mössbauer splittings were mostly 1.6 to 3 times too large."}, "notes": ["The gradients are for atoms at rest. Vzz is the tensor's principal value of largest size. A coupling is the size of eQVzz/h, for the isotope's tabulated quadrupole moment Q (Stone, IAEA, INDC(NDS)-0833, 2021, and for Bi arXiv:2503.19488). A site's number counts its element's sites in the structure's order. The gradients are calculated with harder PAW data than usual, which can change the gradients at elements other than Bi by about a tenth.", "Spin–orbit coupling is left out, which can move the gradients at and beside Bi. In our tests it moved some heavy elements' by next to nothing, and Bi's in Bi₂Se₃ by over half.", "The remaining notes are on the crystal's structure and ground state.", "A non-collinear magnetic order, of which none was calculated, may be lower.", "r²SCAN+U can choose the wrong magnetic order, or give one to a crystal that really has none."], "caution": "Some of these results are doubtful; see the notes after them.", "values": {"sites": {"Ba1": {"Vzz_1e21_V_per_m2": -2.42, "asymmetry": 0.18, "isotope": "137Ba", "quadrupole_coupling_size_MHz": 13.8, "highest_NQR_line_MHz": 6.95}, "Ba2": {"Vzz_1e21_V_per_m2": 1.86, "asymmetry": 0.0, "isotope": "137Ba", "quadrupole_coupling_size_MHz": 10.6, "highest_NQR_line_MHz": 5.31}, "Bi": {"Vzz_1e21_V_per_m2": 1.29, "asymmetry": 0.06, "Vzz_axis": "at 43° to its shortest bond (to O)", "isotope": "209Bi", "quadrupole_coupling_size_MHz": 13.2, "highest_NQR_line_MHz": 2.2}, "Fe": {"Vzz_1e21_V_per_m2": 0.6, "asymmetry": 0.37}, "O1": {"Vzz_1e21_V_per_m2": 13.5, "asymmetry": 0.01, "isotope": "17O", "quadrupole_coupling_size_MHz": 8.36, "highest_NQR_line_MHz": 2.51}, "O2": {"Vzz_1e21_V_per_m2": 11.3, "asymmetry": 0.0, "isotope": "17O", "quadrupole_coupling_size_MHz": 6.97, "highest_NQR_line_MHz": 2.09}}}, "structure": {"cell": {"a": 5.947, "c": 7.312}, "sites": [["Ba", "1a", 0, 0, 0], ["Ba", "2d", "1/3", "2/3", 0.3386], ["Bi", "2d", "1/3", "2/3", 0.8208], ["Fe", "1b", 0, 0, 0.5], ["O", "3e", 0.5, 0, 0], ["O", "6i", 0.1606, 0.8394, 0.6595]], "relaxed_in": "r²SCAN+U (U = 2.5 eV on Fe)", "starting_structure": "a calculated one from the Alexandria database"}, "ground_state": {"method": "r²SCAN+U", "program": "dft", "energy_above_hull_meV_per_atom": 12, "magnetic_order": "antiferromagnetic"}, "notes_on_the_results": {"notes": ["At Bi, a coarser mesh of k-points changes the gradient by 13%.", "By Löwdin's projections, Bi's p orbital along the axis of Vzz holds 0.56 electrons, and the two across it 0.56 each on average. These counts move charge from anions to cations, so they compare only between sites with like neighbours, and to about 0.03 electron. In our tests an imbalance of under 0.2 electron followed the gradient poorly.", "At Ba1, Ba2, Fe, O1 and O2, a coarser mesh of k-points may change the gradient by up to a quarter, or by 0.04 × 10²¹ V/m² where it is small.", "The gradients are those of the magnetic state, whose order, uneven filling of the orbitals or slight distortion can give a site a gradient or an asymmetry that the structure's symmetry forbids. Where it makes a site's atoms differ, the largest is given. Vzz runs from +13.1 to +13.5 at O1. An NQR line leaves out the hyperfine field of that order, which would split it.", "The remaining notes are on the crystal's structure and ground state.", "In its magnetic order, a distortion shifts atoms by up to 0.01 Å, which is averaged out in the structure that is given.", "The electrons with a U may settle in several states, and this is the lowest that a search found in this cell.", "The crystal comes out as a metal with its U, which suits insulators: a U favours moments, and an order of charges or orbitals that would open a gap can be missed."]}, "run_times": {"this_property": ["r²SCAN+U single point with electric field gradients, 2 runs (30 atoms, spin-polarised, 800 eV cutoff): 1.9 min (120 k-points) and 9.2 min (224 k-points) on 16 vCPUs (AMD EPYC).", "r²SCAN+U single point (30 atoms, 210 k-points, spin-polarised): 1.9 min on 16 vCPUs (AMD EPYC).", "Together these used 3.5 vCPU-hours."]}}